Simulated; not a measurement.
{"formula": "Ba2AuP", "space_group": "R3m", "property": "electronic permittivity and Born charges", "method": {"name": "HSE06 perturbation theory, with the ions held, on the structure from r²SCAN+rVV10", "program": "dft", "known_error": "In our tests of HSE06 on 19 crystals without moments, the electronic permittivity was typically 2% from the measured one, and at worst 35% too low."}, "notes": ["The indices and the reflectance, at normal incidence, hold well below the gap and above the vibrations, and the polarisability is by Clausius and Mossotti's relation. A single permittivity is a mean over directions, and the single index and the reflectance follow from the mean electronic permittivity. The principal indices are listed lowest first, and the birefringence is their spread.", "Tensors have x along a and y in the plane of a and b, and a Born tensor is that of the atom at its site's listed position, with a row for each direction of the field. An element's sites are numbered in the structure's order.", "The structure's stability wasn't tested in HSE06.", "The values leave out spin–orbit coupling."], "caution": "Some of these results are doubtful; see the notes after them.", "structure": {"cell": {"a": 4.596, "c": 23.549}, "sites": [["Ba", "3a", 0, 0, 0], ["Ba", "3a", 0, 0, 0.1875], ["Au", "3a", 0, 0, 0.4279], ["P", "3a", 0, 0, 0.5932]], "relaxed_in": "r²SCAN+rVV10", "starting_structure": "a calculated one from the Alexandria database"}, "values": {"electronic_permittivity": 8.25, "refractive_index": 2.87, "principal_refractive_indices": [2.783, 2.783, 3.044], "birefringence": 0.261, "reflectance_below_the_gap": 0.234, "electronic_polarisability_Å3_per_formula_unit": 24.2, "electronic_permittivity_tensor": [[7.74, 0, 0], [0, 7.74, 0], [0, 0, 9.27]], "born_charges_e": [{"site": "Ba1", "mean": 2.39, "tensor": [[2.42, 0, 0], [0, 2.42, 0], [0, 0, 2.34]]}, {"site": "Ba2", "mean": 2.21, "tensor": [[2.31, 0, 0], [0, 2.31, 0], [0, 0, 2.03]]}, {"site": "Au", "mean": -0.94, "tensor": [[-1.1, 0, 0], [0, -1.1, 0], [0, 0, -0.63]]}, {"site": "P", "mean": -3.67, "tensor": [[-3.63, 0, 0], [0, -3.63, 0], [0, 0, -3.74]]}]}, "ground_state": {"method": "r²SCAN+rVV10", "program": "dft", "energy_above_hull_meV_per_atom": 102, "magnetic_order": "none"}, "notes_on_the_results": {"notes": ["Those differ slightly, which adds to the error of any difference between the runs, and can by itself fail a check.", "The field's first k-mesh was too coarse, so HSE06's response is from a finer one.", "Where the gap without exact exchange is narrow or closed, as it is here, HSE06's electronic permittivity can be far off.", "The remaining notes are on the crystal's structure and ground state.", "Another structure of this formula, one built by analogy with a form of Ba₂AuAs, in space group Fm-3m, lies 69 meV per atom below the crystal.", "At its size, the gap in r²SCAN+rVV10 is typically 20 to 40% too narrow, by our tests, and can be under half the real one."]}, "run_times": {"this_property": ["HSE06 single point (4 atoms, 64 k-points): 8 s on 16 vCPUs (Intel Xeon).", "HSE06 DFPT permittivity and Born charges with their ground state (4 atoms, 64 k-points): 4.3 min on 16 vCPUs (Intel Xeon).", "r²SCAN DFPT permittivity and Born charges with their ground state (4 atoms, 64 k-points): 56 s on 4 vCPUs (Intel Xeon).", "r²SCAN DFPT permittivity and Born charges with their ground state (4 atoms, 196 k-points, further k-points of its own for the field's response): 66 s on 4 vCPUs (Intel Xeon).", "HSE06 DFPT permittivity and Born charges with their ground state (4 atoms, 256 k-points, further k-points of its own for the field's response): 99 s on 32 vCPUs (Intel Xeon).", "Together these used 2.2 vCPU-hours."]}}